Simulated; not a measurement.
{"formula": "FeBO3", "space_group": "R-3c", "property": "relaxed structure and ground state", "method": {"name": "PBE+D3", "program": "dft", "in_general": "The crystal is relaxed with density functional theory in a plane-wave PAW code, using PBE+D3, with spin. That is PBE, a GGA functional, with the D3(BJ) correction for dispersion forces. DFT starts from a learned potential's guess (PET-MAD or PET-OMat) where that lies near the starting structure, and from the starting structure too where the guess goes far. A few collinear magnetic orders are tried wherever a moment survives, and the relaxation keeps the starting symmetry unless such an order lowers it. All this is at 0 K, for perfectly ordered crystals, without zero-point energy, spin–orbit coupling or a Hubbard U."}, "caution": "Some of these results are doubtful; see the notes after them.", "structure": {"cell": {"a": 4.668, "c": 14.602}, "sites": [["Fe", "6b", 0, 0, 0], ["B", "6a", 0, 0, 0.25], ["O", "18e", 0.2964, 0, 0.25]], "relaxed_in": "PBE+D3", "starting_structure": "a measured one from the Crystallography Open Database", "before_relaxation": {"space_group": "R-3c", "cell": {"a": 4.626, "c": 14.493}, "sites": [["Fe", "6b", 0, 0, 0], ["B", "6a", 0, 0, 0.25], ["O", "18e", 0.2981, 0, 0.25]]}}, "values": {"volume_Å3_per_atom": 9.19, "density_g_per_cm3": 4.15, "formation_energy_eV_per_atom": -1.839, "band_gap_eV": 0.82, "least_direct_gap_eV": 0.82, "magnetic_order": "antiferromagnetic", "net_spin_moment_μB_per_formula_unit": 0.0, "largest_atomic_spin_moment_μB": 3.72}, "measured": ["Measured at an unlisted temperature: a = 4.626 Å and c = 14.493 Å (Diehl, Solid State Communications, 1975; COD 1511131). The relaxed volume is 2.6% larger. In the measured cell, the relaxed fractional coordinates put every atom within 0.01 Å of its measured place."], "notes_on_the_results": {"notes": ["Relaxed FeBO₃: space group R-3c, 10 atoms in the primitive cell, 9.19 Å³ per atom, 4.15 g/cm³", "Neighbours: Fe has 6 O at 2.05 Å [FeO₆ octahedron]. B has 3 O at 1.38 Å. O has 1 B at 1.38 Å and 2 Fe at 2.05 Å. The shortest Fe–Fe distance is 3.63 Å.", "Formation energy: −1.839 eV per atom, from ferromagnetic bcc Fe (space group Im-3m), α-rhombohedral B (space group R-3m) and O₂ molecules.", "D3's coefficients for Fe aren't steady in this crystal. As its lengths go from 85% to 102%, their change moves D3's energy by 64 meV per atom, by the program s-dftd3. In our tests of HSE06+D3, crystals in which it moved by over 8 meV per atom typically came out 2% larger in volume than in r²SCAN+rVV10, and others 3% smaller. So this cell and its energy may be false.", "Magnetism: antiferromagnetic, with no net moment. Spins are opposed in all of the Fe–Fe pairs at 3.63 Å and in none at 4.67 Å. The spins form alternating (001) layers, 2.4 Å apart. The moments within atomic spheres, whose radii are about 0.4 of each atom's shortest bond and so grow with it, are Fe ±3.72 μB.", "This is the lowest state found from seven collinear starts. On the structure relaxed from parallel spins, rougher runs with fewer k-points give the states these energies in meV per Fe, by the share of Fe–Fe pairs that are opposed: this order (all at 3.63 Å and none at 4.68 Å), −261; 2/3 at 3.63 Å and 2/3 at 4.68 Å, −186; half at 3.63 Å and 2/3 at 4.68 Å, −166; half at 3.63 Å and none at 4.68 Å, −152; parallel, 0. With each relaxed and with the full k-points, this state lies 264 meV per Fe below parallel spins. The list leaves out further states, from −128 up. In the list, the state at 0 is a metal.", "Band gap (PBE+D3): 0.82 eV, direct, at the zone-boundary point k = (0.5, 0, 0.5). Here k is in the reciprocal axes of the conventional cell."], "on_the_method": {"caveats": ["D3's coefficients for Fe aren't steady in this crystal. As its lengths go from 85% to 102%, their change moves D3's energy by 64 meV per atom, by the program s-dftd3. In our tests of HSE06+D3, crystals in which it moved by over 8 meV per atom typically came out 2% larger in volume than in r²SCAN+rVV10, and others 3% smaller. So this cell and its energy may be false.", "D3's coefficients change steeply with this crystal's size, which may have given it a false cell, energy, modulus or magnetic order."]}}, "run_times": {"this_calculation": ["PBE+D3 single point, 10 runs: from 4 s (10 atoms, 200 k-points, light settings) to 21 s (10 atoms, 11×11×11 k-mesh, spin-polarised) on 4 vCPUs, summing to 1.7 min.", "PBE+D3 relaxation, 2 runs (10 atoms, spin-polarised): 5 s (200 k-points, 8 steps) and 6 s (448 k-points, 7 steps) on 16 vCPUs (AMD EPYC).", "PBE+D3 relaxation (10 atoms, 448 k-points, 6 steps): 9 s on 4 vCPUs (Intel Xeon).", "PBE+D3 single point with band energies (10 atoms, 448 k-points, bands at 271 k-points, spin-polarised): 6 s on 16 vCPUs (AMD EPYC).", "PBE+D3 single point with band energies (10 atoms, 448 k-points, bands at 9 k-points, spin-polarised): 9 s on 4 vCPUs (Intel Xeon).", "s-dftd3, D3 dispersion energies at several volumes (10 atoms): 1 s on 4 vCPUs (Intel Xeon).", "Together these used 13 vCPU-minutes."]}}